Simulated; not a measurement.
{"formula": "Ba6ZnMn2Cl6F12", "space_group": "P-3", "property": "refractive index and optical absorption", "method": {"name": "r²SCAN+U by independent particles, moved to HSE06's gap, without excitons, local fields, phonons or spin–orbit coupling", "program": "dft", "known_error": "We have no test on magnets, and in our tests on 54 other crystals with direct gaps over 1.2 eV, it missed the refractive index measured below the gap by 3% on average."}, "notes": ["In a magnet one shift for all transitions is crude, and those within an ion's own shell, which colour many such crystals, are missing.", "The onsets share the error of HSE06's gap. We have no test on such salts of divalent manganese, and in our tests on ten ionic halides without moments, to which it gave 4 to 6 eV, HSE06 was 1.1 to 2.6 eV narrower than the measured band gap.", "The remaining notes are on the crystal's structure and ground state.", "In our tests on five chlorides and bromides, the gap in r²SCAN with a U was up to 1.5 eV too narrow. We have tested no fluoride, whose gap may be several eV too narrow.", "r²SCAN+U can choose the wrong magnetic order, or give one to a crystal that really has none."], "caution": "The crystal's structure or ground state is in some doubt; see the notes after the results.", "values": {"refractive_index_at_long_wavelengths": 1.67, "electronic_permittivity": 2.77, "refractive_index_at_589_nm": 1.68, "birefringence_at_long_wavelengths": 0.003, "birefringence_at_589_nm": 0.003, "abbe_number": 59, "onset_of_direct_absorption_at_1_per_μm_eV": 6.43, "onset_above_band_gap_eV": 1.15, "onset_of_direct_absorption_at_10_per_μm_eV": 7.08, "direct_absorption_at_589_nm_per_μm": 0, "efficiency_of_an_ideal_solar_cell_0.5_μm_thick_by_direct_absorption_percent": 0.0}, "structure": {"cell": {"a": 10.085, "c": 5.862}, "sites": [["Ba", "6g", 0.0918, 0.4037, 0.2522], ["Zn", "1a", 0, 0, 0], ["Mn", "2d", "1/3", "2/3", 0.7523], ["Cl", "6g", 0.0499, 0.225, 0.7651], ["F", "6g", 0.1604, 0.6398, 0.9873], ["F", "6g", 0.1614, 0.6439, 0.5144]], "relaxed_in": "r²SCAN+U (U = 1.7 eV on Mn)", "starting_structure": "a calculated one from the Materials Project"}, "ground_state": {"method": "r²SCAN+U", "program": "dft", "energy_above_hull_meV_per_atom": 0, "magnetic_order": "ferromagnetic", "kind_of_order_is_decided_in_this_method": false}, "notes_on_the_results": {"notes": ["Every transition is moved up by 1.07 eV, which makes the least direct gap 5.28 eV, as in HSE06. That is also its band gap.", "The transition across r²SCAN+U's least direct gap, at Γ, is forbidden or nearly so: its Kane energy 2|p|²/m is under 0.01 eV. The first transition at that point whose mean Kane energy is 1 eV or more lies 1.14 eV higher.", "Direct absorption that is under 1 per μm, but can still matter in a thick piece, begins at the least direct gap of 5.28 eV.", "Some polarisation reaches 1 per μm at 6.39 eV, and at 6.59 eV all of them do, a spread of 0.20 eV. By axis, it is first reached at 6.59 eV across c and 6.39 eV along c.", "Up to 12 eV, the mean ε₂, smoothed by 0.1 eV, has peaks of 0.61 at 7.2 eV and 3.8 at 10.5 eV.", "The remaining notes are on the crystal's structure and ground state.", "The magnetic order is undecided, since the lowest states are too close to rank with confidence.", "The gap depends on the order: in r²SCAN+U and on the same k-points, another state, with opposed spins and no net moment, has a gap that is 0.08 eV wider."]}, "run_times": {"this_property": ["HSE06 single point (27 atoms, 16 k-points, spin-polarised): 42 s on 16 vCPUs (Intel Xeon).", "r²SCAN+U single point with independent-particle optics (27 atoms, 112 k-points, 260 bands, k·p interpolation between the k-points, spin-polarised): 12 min on 16 vCPUs (Intel Xeon).", "r²SCAN+U single point with independent-particle optics (27 atoms, 112 k-points, 1 k-point for the optics, 94 empty bands, spin-polarised): 48 s on 16 vCPUs (AMD EPYC).", "Together these used 3.6 vCPU-hours."]}}